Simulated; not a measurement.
{"formula": "Sr3Pd4Sn2As2", "space_group": "P-3m1", "property": "relaxed structure and formation energy", "method": {"name": "r²SCAN", "program": "dft", "known_error": "On alloys and other crystals with few anions or none in our tests, it missed measured formation enthalpies by 0.05 eV per atom and volumes by 1.5% on average. Its competing phases and elements may have used any of our builds. Put on one zero, their energies agreed within 0.13 meV per atom in nine of ten, but about one magnetic run in fifty ended in another state."}, "notes": ["A learned potential took the relaxation's first steps, and DFT finished it. No distortion of lower symmetry was looked for, except any that an order of spins or orbitals brings, so the crystal may be unstable against one.", "The values with spin–orbit coupling rest on a further run, with no atom moved. All the others leave it out.", "The hull is built from a list of measured and predicted phases of these elements, in the same method. Most of those were relaxed by a learned potential and then loosely by DFT, which in a few left the potential's cell as it was.", "In our tests the cohesive energies of 22 transition metals missed by 0.4 eV per atom on average, and a compound carries its elements' errors in proportion.", "The states at the Fermi level are averaged over about 0.1 eV.", "A label such as Sr1 counts that element's sites, in the structure's order.", "Our list of phases has no other structure of this formula, so none was compared.", "r²SCAN puts grey tin, the reference for Sn, about 0.1 eV per atom too far below white tin, the metal (against the real difference in Mehl et al., arXiv:2010.07168). So a metal's formation energy can be about 0.1 eV too high for each Sn atom, as our fit to measured intermetallics also finds, with a wide scatter. That changes its energy above the hull only where elemental Sn is a competing phase."], "values": {"formation_energy_eV_per_atom": -0.835, "energy_above_hull_meV_per_atom": 95, "cohesive_energy_eV_per_atom": 3.93, "band_gap_eV": 0.0, "states_at_fermi_level_per_eV_per_atom": 0.26, "unenhanced_sommerfeld_coefficient_mJ_per_K2_per_mol_of_atoms": 0.62, "density_g_per_cm3": 6.65, "volume_Å3_per_atom": 24.41, "magnetic_order": "none", "formation_energy_with_spin_orbit_eV_per_atom": -0.831, "band_gap_with_spin_orbit_eV": 0.0, "states_at_fermi_level_with_spin_orbit_per_eV_per_atom": 0.27, "dimensions_of_bonding": 3, "is_polar": false, "nearest_neighbours_Å": {"Pd–As": 2.56, "Pd–Sn": 2.62, "Sr–As": 3.21, "Sr–Pd": 3.28}, "neighbours": {"Sr1": "6 Pd at 3.31 Å and 6 As at 3.38 Å [SrAs₆ octahedron, angles 82 to 98°]", "Sr2": "3 As at 3.21 Å, 6 Pd (3 at 3.28 and 3 at 3.33 Å) and 3 Sn at 3.69 Å", "Pd1": "3 As at 2.56 Å and 6 Sr (3 at 3.28 and 3 at 3.31 Å) [PdAs₃ trigonal plane]", "Pd2": "4 Sn (3 at 2.62 and 1 at 2.67 Å) and 3 Sr at 3.33 Å", "Sn": "4 Pd (3 at 2.62 and 1 at 2.67 Å), 3 Sn at 3.33 Å and 3 Sr at 3.69 Å", "As": "3 Pd at 2.56 Å and 6 Sr (3 at 3.21 and 3 at 3.38 Å)"}, "lowest_mixture_of_other_formulas": [{"formula": "SrPdAs", "space_group": "I4_1md", "share_of_atoms": 0.545, "formation_energy_eV_per_atom": -1.082, "structure_is_from": "OQMD"}, {"formula": "SrPd2Sn2", "space_group": "P2_1/m", "share_of_atoms": 0.455, "formation_energy_eV_per_atom": -0.747, "structure_is_from": "OQMD"}], "energy_above_that_mixture_meV_per_atom": 95}, "structure": {"cell": {"a": 4.437, "c": 15.744}, "sites": [["Sr", "1a", 0, 0, 0], ["Sr", "2c", 0, 0, 0.2633], ["Pd", "2d", "1/3", "2/3", 0.1335], ["Pd", "2d", "1/3", "2/3", 0.6015], ["Sn", "2d", "1/3", "2/3", 0.4322], ["As", "2d", "1/3", "2/3", 0.8599]], "relaxed_in": "r²SCAN", "before_relaxation": {"source": "a calculated one from the Alexandria database", "space_group": "P-3m1", "cell": {"a": 4.469, "c": 15.849}, "sites": [["Sr", "1a", 0, 0, 0], ["Sr", "2c", 0, 0, 0.2615], ["Pd", "2d", "1/3", "2/3", 0.1323], ["Pd", "2d", "1/3", "2/3", 0.6021], ["Sn", "2d", "1/3", "2/3", 0.4306], ["As", "2d", "1/3", "2/3", 0.8599]]}}, "notes_on_the_results": {"notes": ["Through its 6 As, Sr1 shares faces with 2 Sr, edges with 6 Sr and 6 Pd, and corners with 12 Sr (Sr–As–Sr 134°) and 6 Pd. Through its 3 As, Sr2 shares a face with 1 Sr, edges with 3 Pd, and corners with 12 Sr (Sr–As–Sr 87 to 134°) and 3 Pd. Through its 3 As, Pd1 shares edges with 6 Sr, and corners with 6 Sr and 6 Pd (Pd–As–Pd 120°). That count leaves out Sn.", "The formation energy is relative to fcc Sr (ferromagnetic in r²SCAN, unlike the real metal; the moments lower that metal by about 8 meV per Sr atom), fcc Pd (ferromagnetic in r²SCAN, unlike the real metal; the moments lower that metal by about 10 meV per Pd atom), grey Sn and black As (not its usual form).", "No lower state came from starting with parallel spins."]}, "run_times": {"relaxation_and_ground_state": ["The learned potential PET-MAD, first guess at the structure, which DFT may not use (11 atoms): 14 s on 4 vCPUs (AMD EPYC).", "r²SCAN single point, 5 runs (11 atoms): from 9 s (36 k-points, spin-polarised) to 14 s (144 k-points, spin-polarised, light settings) on 4 vCPUs, summing to 60 s.", "r²SCAN relaxation (11 atoms, 225 k-points, 5 steps): 7 s on 16 vCPUs (AMD EPYC).", "r²SCAN single point with band energies (11 atoms, 225 k-points, bands at 115 k-points): 11 s on 16 vCPUs (AMD EPYC).", "r²SCAN single point with density of states (11 atoms, 98 k-points, 784-point k-mesh for the density of states): 13 s on 16 vCPUs (AMD EPYC).", "r²SCAN+SOC single point with density of states (11 atoms, 98 k-points, 784-point k-mesh for the density of states): 28 s on 16 vCPUs (AMD EPYC).", "Together these used 21 vCPU-minutes."]}}